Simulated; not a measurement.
{"formula": "MgPd2PtO6", "space_group": "Cmmm", "property": "surface energy and work function", "of": {"face": "(0 2 1)", "termination": "2 O, with O at 0.13 Å beneath it as cut"}, "method": {"name": "r²SCAN on a slab", "program": "dft", "known_error": "In our r²SCAN tests, work functions were 0.2 eV too low on average and up to 0.7 (37 faces of 16 crystals), and five elements' mean surface energies within 21% of measurement; compounds' are untested."}, "notes": ["The surface stress is rough: in our test on one face of a metal, it went from 0.8 to 1.9 N/m with the mesh and the thickness.", "The cut breaks 9.6 Pd–O (2.02 Å) and 4.8 Mg–O (2.16 Å) bonds per nm², for the two new faces together.", "The slab is bare and stoichiometric. A learned potential (PET-OMat) chose its cut and starting positions, from which r²SCAN relaxed it. A reconstruction may have been missed, and no other thickness was tried.", "The values leave out spin–orbit coupling."], "caution": "The crystal's structure or ground state is in some doubt; see the notes after the results.", "structure": {"cell": {"a": 7.094, "b": 9.887, "c": 3.153}, "sites": [["Mg", "2a", 0, 0, 0], ["Pd", "4f", 0.25, 0.25, 0.5], ["Pt", "2b", 0.5, 0, 0], ["O", "4j", 0, 0.149, 0.5], ["O", "8p", 0.2101, 0.3737, 0]], "relaxed_in": "r²SCAN", "starting_structure": "a calculated one from the Open Quantum Materials Database", "slab": {"atoms": 40, "thickness_A": 10.6, "surface_cell": {"a": 6.85, "b": 6.85, "gamma": 117.7}}}, "values": {"surface_energy_J_per_m2": 1.22, "work_function_eV": 5.93, "tensile_surface_stress_averaged_over_directions_N_per_m": 1.9, "outer_atoms_move_out_from_slab_middle_A": {"O": 0.05}}, "ground_state": {"method": "r²SCAN", "program": "dft", "energy_above_hull_meV_per_atom": 39, "magnetic_order": "none"}, "notes_on_the_results": {"notes": ["The slab has a gap of 0.17 eV, at whose middle the Fermi level is taken.", "The remaining notes are on the crystal's structure and ground state.", "In r²SCAN, a gap as narrow as this crystal's is often half the real one, or less.", "Spin–orbit coupling takes the ground state's density of states at the Fermi level from 0.00 to 0.06 per eV per atom."]}, "run_times": {"this_property": ["The learned potential PET-OMat, first guess at the structure, which DFT may not use (10 atoms): 11 s on 4 vCPUs (Intel Xeon).", "The learned potential PET-OMat, screening and relaxations of candidate slabs, 3 runs (at most 112 atoms): from 49 s (1 face) to 9.3 min (13 faces) on 16 vCPUs, summing to 12 min.", "r²SCAN relaxation in a fixed cell, 4 runs (cell with vacuum): from 23 s (40 atoms, 36 k-points, 7 steps) to 3.8 min (60 atoms, 36 k-points, 7 steps) on 16 vCPUs, summing to 6.7 min.", "r²SCAN single point, 8 runs: from 8 s (10 atoms, 1,600 k-points) to 76 s (40 atoms, 81 k-points, cell with vacuum) on 16 vCPUs, summing to 5.1 min.", "r²SCAN single point with band energies (40 atoms, 64 k-points, bands at 13 k-points, cell with vacuum): 71 s on 16 vCPUs (Intel Xeon).", "Together these used 6.6 vCPU-hours.", "These runs were for 4 cuts of its faces together."]}}